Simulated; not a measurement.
{"formula": "TiPd2Al3", "space_group": "P4/mmm", "property": "electric field gradients and quadrupole couplings", "method": {"name": "r²SCAN", "program": "our DFT code", "known_error": "In our tests on 74 crystals, 83 quadrupole couplings of various elements lay typically 10% from the measured ones, and within 25% four times in five, though small ones can be far off."}, "notes": ["The gradients are for atoms at rest. Vzz is the tensor's principal value of largest size. A coupling is the size of eQVzz/h, for the isotope's tabulated quadrupole moment Q (Stone, IAEA, INDC(NDS)-0833, 2021). A site's number counts its element's sites in the structure's order.", "The gradient at Pd is what is left of large parts that cancel. In our repeats of gradients over 0.3 × 10²¹ V/m² that passed our other checks, our DFT code's and VASP's sizes differed by over a quarter at 3 of 36 sites of Pd and 12 of 55 of Pt."], "caution": "Some of these results are doubtful; see the notes after them.", "values": {"sites": {"Ti": {"Vzz_1e21_V_per_m2": 3.87, "asymmetry": 0.0, "isotope": "49Ti", "quadrupole_coupling_size_MHz": 23.1, "highest_NQR_line_MHz": 4.95}, "Pd": {"Vzz_1e21_V_per_m2": 2.25, "asymmetry": 0.0, "isotope": "105Pd", "quadrupole_coupling_size_MHz": 35.9, "highest_NQR_line_MHz": 10.8}, "Al1": {"Vzz_1e21_V_per_m2": 0.09, "asymmetry": 0.0, "Vzz_axis": "along c", "isotope": "27Al", "quadrupole_coupling_size_MHz": 0.309, "highest_NQR_line_MHz": 0.093}, "Al2": {"Vzz_1e21_V_per_m2": -0.69, "asymmetry": 0.0, "Vzz_axis": "along c", "isotope": "27Al", "quadrupole_coupling_size_MHz": 2.46, "highest_NQR_line_MHz": 0.737}}}, "structure": {"cell": {"a": 2.989, "c": 9.983}, "sites": [["Ti", "1a", 0, 0, 0], ["Pd", "2g", 0, 0, 0.3444], ["Al", "1d", 0.5, 0.5, 0.5], ["Al", "2h", 0.5, 0.5, 0.1862]], "relaxed_in": "r²SCAN", "starting_structure": "a calculated one from the Alexandria database"}, "ground_state": {"method": "r²SCAN", "program": "our DFT code", "energy_above_hull_meV_per_atom": 29, "magnetic_order": "none"}, "notes_on_the_results": {"notes": ["By Löwdin's projections, Al1's p orbital along the axis of Vzz holds 0.75 electrons, and the two across it 0.76 each on average; Al2's p orbital along the axis of Vzz holds 0.84 electrons, and the two across it 0.78 each on average. These counts move charge from anions to cations, so they compare only between sites with like neighbours, and to about 0.03 electron. In our tests an imbalance of under 0.2 electron followed the gradient poorly.", "At Ti and Pd, a coarser mesh of k-points may change the gradient by up to a quarter, or by 0.04 × 10²¹ V/m² where it is small."]}, "run_times": {"this_property": ["Our DFT code, r²SCAN single point with electric field gradients (6 atoms, 4,332 k-points): 8 s on 16 vCPUs (AMD EPYC).", "Our DFT code, r²SCAN single point with electric field gradients (6 atoms, 2,048 k-points): 12 s on 4 vCPUs (AMD EPYC).", "Our DFT code, r²SCAN single point (6 atoms, 972 k-points): 14 s on 4 vCPUs (AMD EPYC).", "Together these used 3.9 vCPU-minutes."]}}